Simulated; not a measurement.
{"material": "amorphous SiO₂/largely crystalline HfO₂ with an oxide layer of 75% Ag and 25% Mg", "family": "dipole layers between amorphous silica and largely crystalline hafnia", "design": {"dopant": "Mg", "codopant": "Ag", "share": 75}, "added_cations_1e14_per_cm2": {"Ag": 5.44, "Mg": 1.81}, "method": "Learned potentials made this structure. NEP89 quenched the two films, and PET-MAD relaxed them, and then, with every mass set to 25 u, melted the middle of the stack at 5000 K, held it at 3200 K for 4.5 ps, cooled it to 1400 K in 9 ps and then to 100 K, and relaxed it. r²SCAN at 500 eV (PAW, Γ point, dipole correction) then relaxed it for up to 12 steps, towards 0.12 eV/Å. Atoms tagged 0 stayed where the potentials put them, and those tagged 2 moved as one body. The undoped stacks' and crystalline oxides' values were calculated beforehand in the DFT code, with the same PAW files. A threshold shift is the vacuum step of a blank, which is the same stack with a layer of HfO₂, less this stack's.", "check_against_measurements": "This method missed its check: for six elements, differences between mean shifts were 0.32 V off, where 0.25 was allowed and predicting no change gives 0.44. That supports a large change's direction, and not its size. The other quantities are unchecked. No measured shift was compared for Ag.", "limits": "There is no silicon channel, gate metal or fixed charge, and the layer was put at the interface by hand. The potentials have no explicit long-range electrostatics. PET-MAD's energies favour large dipoles more than r²SCAN's do, so it probably exaggerates differences between layers. The slab's free faces can set its gap. The melt's height is fixed by an assumed volume for each oxide, which the added thickness mostly repeats.", "note": "This is one small glass. Its step scatters from glass to glass by 0.6 to 1.2 V, depending on the layer, so only the mean of many is a prediction. A state's shares are as the DFT code divides it among the atoms, and another division would give other shares.", "zero_of_the_shifts": "The blank only adds HfO₂ to HfO₂, which should shift nothing, yet its vacuum step lies 0.26 ± 0.05 V from that of the stack with no layer, for an unknown cause. So the zero of these shifts is unsure by about that much, and those from the blank were mostly more negative than the measured ones.", "threshold_shift_of_all_cells_V": {"mean": -0.831, "standard_error": 0.078, "cells": 123, "mean_from_the_stack_with_no_layer": -0.569}, "r2SCAN": {"vacuum_step_hafnia_less_silica_eV": -0.776, "slab_gap_eV": 2.037, "highest_filled_state_shares": {"Si": 0.01, "O": 0.43, "Hf": 0.02, "Ag": 0.53, "Mg": 0.01}, "lowest_empty_state_shares": {"Si": 0.01, "O": 0.34, "Hf": 0.04, "Ag": 0.58, "Mg": 0.02}, "threshold_shift_V": -0.643, "largest_force_left_eV_per_angstrom": 0.295, "dopants": {"Ag": {"effective_coordination_number": 3.44, "oxygen_bond_angstrom": 2.357, "share_of_its_oxygens_on_Si": 0.41, "share_of_its_oxygens_on_Hf": 0.88}, "Mg": {"effective_coordination_number": 4.79, "oxygen_bond_angstrom": 2.012, "share_of_its_oxygens_on_Si": 0.0, "share_of_its_oxygens_on_Hf": 1.0}}, "Si_O_Si_bridges": 45, "oxygens_on_one_Si": 6, "O_O_bonds": 0}, "structure_from_the_learned_potentials": {"cell_angstrom": [10.5, 10.5, 28.0], "elements": "Si O O Si Si Si Si O O Si Si O Si O O O O O O Si O O Si O O O O Si O Si O Si O O O O O O Si O O O Si O Si O Si Si O Si O Si Si O O Si O O O O O O O Si O Si O O O O O O O O O Hf Hf Hf O O O Hf O Hf O Hf O Hf Hf Hf O O O Hf O O Hf Hf O O Hf Hf O O O Hf O O Hf O O Hf O O O O O Hf Hf O O Hf O O Hf O O Hf Hf O O O O O O O O O O O Hf O O O O Ag Ag Mg O Ag O Ag O O Mg Ag Ag", "tags": "0001100000110101011101100110010111110111010011111000110111100100101010101212122222122221221121121121212111221112112121221122122221112112112111221111111111111", "positions_angstrom": [[0.76, 0.581, 5.71], [4.452, 4.374, 7.876], [8.65, 3.185, 6.599], [3.694, 3.353, 11.93], [9.961, 4.955, 10.234], [4.683, 7.5, 6.41], [5.706, 1.906, 5.803], [0.191, 9.733, 6.417], [2.17, 0.05, 5.058], [8.631, 1.666, 6.01], [6.228, 7.163, 10.378], [4.646, 6.942, 10.108], [9.533, 9.768, 7.56], [0.018, 2.385, 13.089], [4.379, 6.017, 5.797], [0.577, 4.074, 11.034], [1.183, 1.844, 6.636], [1.504, 0.506, 10.71], [8.685, 4.828, 11.233], [9.179, 1.456, 12.812], [5.341, 3.475, 5.538], [5.827, 0.057, 9.376], [8.041, 5.783, 12.396], [3.704, 10.429, 7.313], [3.813, 7.754, 7.766], [3.99, 9.866, 11.042], [10.404, 6.508, 10.014], [9.352, 4.511, 7.203], [2.787, 3.875, 5.9], [0.782, 3.746, 12.622], [4.206, 8.718, 5.419], [0.256, 6.56, 13.422], [10.176, 10.08, 9.006], [9.199, 6.85, 12.921], [8.906, 0.206, 13.823], [9.44, 0.855, 11.287], [7.197, 1.58, 5.26], [6.464, 8.663, 10.866], [3.222, 4.318, 8.955], [6.723, 6.34, 11.655], [8.646, 0.603, 7.253], [3.66, 3.928, 10.426], [1.56, 3.396, 6.847], [2.054, 3.38, 8.392], [3.327, 7.191, 9.199], [2.39, 3.737, 12.847], [0.859, 7.577, 10.796], [3.097, 0.703, 10.743], [2.15, 8.052, 9.918], [7.62, 7.162, 7.558], [9.89, 1.242, 5.017], [4.726, 0.668, 8.343], [5.632, 10.022, 10.943], [3.524, 1.741, 11.896], [8.622, 8.436, 7.555], [0.017, 10.376, 10.551], [7.116, 6.809, 9.063], [3.638, 1.34, 9.349], [7.518, 5.023, 13.687], [9.582, 4.357, 8.799], [0.354, 4.46, 6.568], [0.042, 8.906, 11.236], [4.675, 0.869, 5.083], [4.265, 4.461, 6.252], [2.502, 5.273, 18.75], [3.661, 10.243, 5.688], [2.573, 5.79, 8.981], [8.454, 5.859, 6.974], [0.851, 7.316, 14.694], [5.608, 1.663, 7.42], [7.815, 2.301, 13.125], [6.298, 7.531, 6.671], [4.74, 2.755, 17.22], [6.645, 1.564, 22.981], [7.254, 9.964, 18.012], [5.207, 1.563, 21.455], [6.224, 1.3, 17.654], [10.462, 5.058, 21.451], [6.319, 10.312, 21.168], [9.09, 5.057, 22.919], [3.793, 6.818, 20.975], [10.457, 1.562, 21.452], [7.79, 4.959, 18.758], [5.204, 8.564, 21.46], [3.791, 10.316, 20.972], [7.792, 10.311, 22.553], [9.051, 3.302, 20.967], [3.654, 6.908, 18.842], [7.795, 6.81, 22.553], [7.796, 3.307, 22.551], [7.428, 7.266, 17.611], [9.794, 8.561, 19.266], [3.834, 8.568, 22.933], [0.944, 1.679, 17.406], [6.398, 9.292, 15.22], [9.045, 6.812, 20.968], [3.624, 10.237, 18.908], [9.054, 10.41, 18.803], [1.393, 8.563, 22.98], [10.28, 5.012, 19.39], [2.542, 6.812, 22.557], [8.958, 3.401, 18.926], [6.328, 3.311, 21.16], [1.95, 1.243, 15.685], [10.18, 6.36, 17.17], [3.606, 3.442, 18.802], [1.078, 3.31, 21.16], [6.651, 5.058, 22.98], [5.964, 3.835, 14.382], [7.255, 1.477, 15.937], [2.263, 3.429, 17.114], [2.544, 3.31, 22.554], [0.243, 4.915, 13.621], [4.994, 8.58, 19.327], [1.071, 6.812, 21.167], [4.756, 10.334, 17.247], [1.069, 10.313, 21.166], [6.031, 8.61, 17.068], [2.54, 10.314, 22.557], [9.086, 8.562, 22.923], [6.201, 0.345, 12.189], [6.81, 0.474, 14.247], [3.835, 1.563, 22.929], [3.8, 3.309, 20.971], [3.502, 2.548, 15.641], [6.32, 6.813, 21.169], [1.398, 5.06, 22.98], [10.456, 8.563, 21.453], [5.211, 5.06, 21.456], [2.464, 1.41, 18.71], [5.142, 1.895, 14.553], [6.676, 4.503, 16.082], [9.042, 10.313, 20.966], [4.963, 5.002, 19.232], [4.069, 4.346, 14.958], [6.646, 8.562, 22.983], [4.977, 1.508, 19.382], [7.771, 1.797, 18.8], [1.393, 1.566, 22.981], [10.282, 1.584, 19.331], [9.024, 6.674, 18.745], [10.151, 3.272, 17.257], [3.839, 5.061, 22.925], [9.085, 1.557, 22.926], [10.258, 0.048, 17.215], [8.57, 6.034, 15.616], [2.681, 6.034, 15.089], [6.228, 5.494, 17.681], [1.283, 6.843, 12.172], [8.705, 3.249, 15.536], [2.514, 8.58, 18.505], [0.31, 10.07, 14.919], [4.756, 6.958, 17.163], [5.104, 3.856, 12.478], [0.896, 4.887, 17.681], [6.606, 2.608, 11.144], [1.09, 8.145, 16.859]]}, "structure_after_r2SCAN": {"cell_angstrom": [10.5, 10.5, 28.0], "elements": "Si O O Si Si Si Si O O Si Si O Si O O O O O O Si O O Si O O O O Si O Si O Si O O O O O O Si O O O Si O Si O Si Si O Si O Si Si O O Si O O O O O O O Si O Si O O O O O O O O O Hf Hf Hf O O O Hf O Hf O Hf O Hf Hf Hf O O O Hf O O Hf Hf O O Hf Hf O O O Hf O O Hf O O Hf O O O O O Hf Hf O O Hf O O Hf O O Hf Hf O O O O O O O O O O O Hf O O O O Ag Ag Mg O Ag O Ag O O Mg Ag Ag", "tags": "0001100000110101011101100110010111110111010011111000110111100100101010101212122222122221221121121121212111221112112121221122122221112112112111221111111111111", "positions_angstrom": [[0.76, 0.581, 5.71], [4.452, 4.374, 7.876], [8.65, 3.185, 6.599], [3.839, 3.341, 11.916], [10.001, 4.939, 10.233], [4.683, 7.5, 6.41], [5.706, 1.906, 5.803], [0.191, 9.733, 6.417], [2.17, 0.05, 5.058], [8.631, 1.666, 6.01], [6.24, 7.074, 10.353], [4.65, 6.92, 10.101], [9.533, 9.768, 7.56], [0.276, 2.408, 13.043], [4.379, 6.017, 5.797], [0.677, 4.111, 11.004], [1.183, 1.844, 6.636], [1.634, 0.383, 10.688], [8.724, 4.734, 11.213], [9.441, 1.482, 12.718], [5.341, 3.475, 5.538], [5.85, -0.054, 9.273], [8.058, 5.702, 12.355], [3.704, 10.429, 7.313], [3.813, 7.754, 7.766], [4.155, 9.886, 11.119], [10.437, 6.498, 10.051], [9.352, 4.511, 7.203], [2.787, 3.875, 5.9], [0.97, 3.819, 12.587], [4.206, 8.718, 5.419], [0.229, 6.598, 13.399], [10.242, 10.106, 8.956], [9.211, 6.798, 12.768], [9.264, 0.104, 13.549], [9.626, 1.014, 11.146], [7.197, 1.58, 5.26], [6.541, 8.564, 10.809], [3.236, 4.305, 8.968], [6.717, 6.22, 11.615], [8.646, 0.603, 7.253], [3.767, 3.89, 10.399], [1.56, 3.396, 6.847], [2.054, 3.38, 8.392], [3.328, 7.179, 9.201], [2.585, 3.934, 12.788], [0.865, 7.606, 10.812], [3.201, 0.671, 10.806], [2.166, 8.051, 9.926], [7.62, 7.162, 7.558], [9.89, 1.242, 5.017], [4.726, 0.668, 8.343], [5.788, 9.969, 10.86], [3.492, 1.75, 11.965], [8.622, 8.436, 7.555], [0.106, 10.394, 10.49], [7.115, 6.735, 9.033], [3.727, 1.335, 9.414], [7.6, 4.961, 13.683], [9.582, 4.357, 8.799], [0.354, 4.46, 6.568], [0.004, 8.931, 11.17], [4.675, 0.869, 5.083], [4.265, 4.461, 6.252], [3.145, 4.442, 18.629], [3.661, 10.243, 5.688], [2.577, 5.772, 9.006], [8.454, 5.859, 6.974], [0.457, 7.383, 14.756], [5.608, 1.663, 7.42], [8.078, 2.275, 13.112], [6.298, 7.531, 6.671], [5.333, 1.894, 17.098], [7.271, 0.695, 22.829], [7.886, 9.113, 17.804], [5.833, 0.694, 21.304], [6.827, 0.446, 17.546], [11.089, 4.189, 21.299], [6.945, 9.443, 21.017], [9.716, 4.188, 22.768], [4.42, 5.949, 20.824], [11.083, 0.693, 21.301], [8.436, 4.109, 18.549], [5.831, 7.695, 21.309], [4.418, 9.447, 20.821], [8.418, 9.442, 22.402], [9.678, 2.434, 20.816], [4.297, 6.062, 18.678], [8.421, 5.942, 22.402], [8.422, 2.439, 22.4], [8.052, 6.448, 17.447], [10.432, 7.706, 19.114], [4.46, 7.699, 22.781], [1.553, 0.82, 17.283], [6.945, 8.625, 14.964], [9.671, 5.944, 20.817], [4.236, 9.356, 18.758], [9.678, 9.544, 18.645], [2.019, 7.694, 22.829], [10.903, 4.144, 19.248], [3.168, 5.944, 22.406], [9.578, 2.543, 18.781], [6.954, 2.442, 21.008], [2.508, 0.479, 15.521], [10.876, 5.522, 17.046], [4.243, 2.595, 18.674], [1.705, 2.441, 21.008], [7.277, 4.19, 22.829], [6.443, 3.3, 14.155], [7.784, 0.685, 15.819], [2.856, 2.569, 17.07], [3.17, 2.441, 22.403], [0.384, 4.965, 13.577], [5.602, 7.713, 19.189], [1.698, 5.943, 21.016], [5.378, 9.461, 17.102], [1.696, 9.445, 21.015], [6.668, 7.81, 16.802], [3.166, 9.445, 22.405], [9.712, 7.694, 22.772], [6.557, 0.26, 12.011], [7.251, -0.106, 14.102], [4.461, 0.694, 22.778], [4.427, 2.44, 20.82], [4.07, 1.765, 15.523], [6.946, 5.944, 21.018], [2.025, 4.191, 22.829], [11.082, 7.694, 21.301], [5.838, 4.191, 21.305], [3.074, 0.492, 18.556], [5.689, 1.264, 14.391], [7.136, 3.689, 15.929], [9.668, 9.444, 20.815], [5.607, 4.161, 19.073], [4.478, 3.582, 14.87], [7.272, 7.693, 22.832], [5.588, 0.636, 19.242], [8.388, 0.94, 18.661], [2.019, 0.697, 22.83], [10.906, 0.716, 19.176], [9.683, 5.829, 18.57], [10.763, 2.417, 17.112], [4.465, 4.192, 22.774], [9.712, 0.688, 22.774], [10.874, -0.824, 17.071], [9.119, 5.406, 15.486], [3.379, 5.426, 15.377], [6.865, 4.701, 17.54], [1.318, 6.986, 12.236], [9.103, 2.645, 15.679], [3.134, 7.699, 18.25], [0.577, 9.738, 14.671], [5.391, 6.156, 16.971], [5.342, 3.613, 12.378], [1.526, 4.03, 17.582], [6.857, 2.441, 10.995], [1.729, 7.438, 16.561]]}, "run_times": ["melt and quench of 2 cells with the learned potential PET-MAD, 64 runs (157 atoms): 2,581 to 6,597 s each on 4 vCPUs (AMD EPYC, Intel Xeon).", "r²SCAN relaxation, 125 runs (157 atoms): 120 to 1,118 s each on 16 vCPUs (AMD EPYC, Intel Xeon).", "HSE06 single point, 4 runs (157 atoms): 373 to 488 s each on 16 vCPUs (AMD EPYC)."]}